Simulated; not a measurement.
{"formula": "GaP", "space_group": "F-43m", "property": "a dopant's or impurity's charge states, levels and formation energy", "of": {"defect": "Hf on Ga's site"}, "series": ["Guests on Ga's site in GaP (F-43m)", "Hf on Ga's site in different crystals"], "results": {"r²SCAN": {"method": {"name": "r²SCAN supercell at one k-point, searched from several starting structures in PBEsol, corrected for its size, and set against HSE06's band edges, with the energies of the states that are stable or nearly so from a larger supercell of 128 atoms", "program": "VASP 6.6.1 for the supercells and the alignment of the band edges, and our DFT code for the host's permittivities, gap in HSE06 and competing phases, with our own scripts for the search, the relaxations and the size correction", "known_error": "As it's run here, against 33 measured levels of 4d and 5d metals on a site (21 in Si or Ge), this method was 0.18 eV off on average, or 14% of the gap (35% at worst), and mostly too high, where guessing mid-gap is 26% off. Any that it didn't find in the gap (5) count as at its edge. That passed our mark. As it's run here, 16 levels of single donors were 0.12 eV from measured ones on average, or 39% of their mean depth. It gave no value for 4 more, which may be the harder ones. The tests of the method as it's run here weren't blind: the calculation, and our rules for which values count, were refined after results on those cases had been seen, though nothing was fitted to them. With earlier builds and no larger supercell, a blind test missed our pass mark on 20 donors, whose depths were 0.15 eV from measured ones on average (75% of the mean depth). Formation energies were checked only for 8 interstitial 3d metals in Si, and were 0.43 eV (16%) from measured ones on average, and mostly too low.", "formation_energies": "They are VASP's, all raised by 0.01 eV, which is our DFT code's difference from it on single points at a charge of +1, each with its own elements. That is because VASP's PAW files here are lighter."}, "values": {"host_band_gap_in_HSE06_eV": 2.26, "stable_charges": [1, 0, -1], "transition_levels": [{"charges": "+1/0", "rests_on": "the carrier's orbital in the distorted cell without it, which avoids self-interaction", "above_valence_band_eV": 1.49, "below_conduction_band_eV": 0.77, "kind": "electron localised at the defect"}, {"charges": "0/-1", "above_valence_band_eV": null, "below_conduction_band_eV": null}], "formation_energy_with_fermi_level_at_valence_band_top_eV": {"+1": 1.34, "0": 2.83, "-1": 4.9, "-2": 7.77}, "formation_energy_with_fermi_level_in_mid_gap_eV": 2.47, "growth_for_these_energies": {"favours_the_defect": "most", "chemical_potentials_from_elements_at_0_K_eV": {"Hf": -1.82, "Ga": 0.0}, "in_equilibrium_with": ["solid HfP from the Materials Project"]}, "unpaired_electrons": {"+1": 0, "0": 1, "-1": 2}, "capture_of_a_carrier": {"charge_before": 0, "captures": "hole", "zero_phonon_line_eV": 1.49, "relaxation_energy_eV": 0.11, "mean_phonon_energy_meV": null, "huang_rhys_factor": null, "classical_barrier_to_nonradiative_capture_eV": null, "emission_peak_if_radiative_eV": 1.38, "emission_width_at_300_K_eV": 0.18}}, "bader_charges": {"method": "Bader's partition of r²SCAN's density in our DFT code, on VASP's structures and spins, in units of e. They are usually much smaller than formal charges.", "by_the_cell's_charge": {"+1": {"guest": 1.93, "atom_that_it_replaces": 0.92, "nearest_neighbours": [{"element": "P", "count": 4, "mean_charge": -1.11, "in_the_perfect_crystal": -0.92}]}, "−1": {"guest": 1.57, "atom_that_it_replaces": 0.92, "nearest_neighbours": [{"element": "P", "count": 4, "mean_charge": -1.12, "in_the_perfect_crystal": -0.92}]}}}, "second_code": {"method": "Our DFT code repeated the stable states in r²SCAN as single points on VASP's structures and spins, with its own PAW files and its own energies of the elements. It then searched each for a lower electronic state, with the spin free and the atoms held. The structures, the band edges, any change in a larger supercell and any hydrogen-like estimate are taken from the first calculation, so those aren't checked. For a localised carrier only the closed shell at its structure was repeated, since its energy is taken from that.", "levels_above_valence_band": {"(+1/0)": {"VASP_eV": 1.49, "dft_eV": 1.5, "difference_as_percent_of_the_gap": 0.4}}, "formation_energy_from_the_elements_in_mid_gap": {"VASP_eV": 0.64, "dft_eV": 0.65, "difference_as_percent": 1.7}, "search_by_charge": {"+1": "It found no state more than 0.05 eV lower.", "−1": "It found no state more than 0.05 eV lower."}}}, "HSE06": {"method": {"name": "HSE06 supercell at one k-point, with the atoms relaxed from where r²SCAN left them after a search in PBEsol, and corrected for its size, with r²SCAN's changes of energy in a larger supercell of 128 atoms", "program": "Our DFT code, after the semilocal runs in VASP 6.6.1, with our own scripts for the search, the relaxations and the size correction", "known_error": "As it's run here, against 33 measured levels of 4d and 5d metals on a site (21 in Si or Ge), this method was 0.12 eV off on average, or 10% of the gap (32% at worst), and mostly too high, where guessing mid-gap is 26% off. Any that it didn't find in the gap (6) count as at its edge. That passed our mark. As it's run here, 19 levels of single donors were 0.10 eV from measured ones on average, or 32% of their mean depth. It gave no value for 1 more, which may be the harder ones. The tests of the method as it's run here weren't blind: the calculation, and our rules for which values count, were refined after results on those cases had been seen, though nothing was fitted to them. With an earlier build of VASP, no larger supercell and the atoms held, a blind test missed our pass mark on 20 donors, whose depths were 0.13 eV from measured ones on average (59% of the mean depth)."}, "values": {"host_band_gap_eV": 2.26, "stable_charges": [1, 0, -1], "transition_levels": [{"charges": "+1/0", "above_valence_band_eV": 1.56, "below_conduction_band_eV": 0.7}, {"charges": "0/-1", "above_valence_band_eV": 2.1, "below_conduction_band_eV": 0.16}], "capture_of_a_carrier": {"charge_before": 0, "captures": "hole", "zero_phonon_line_eV": 1.56, "relaxation_energy_eV": 0.13, "mean_phonon_energy_meV": 28, "huang_rhys_factor": 4.6, "classical_barrier_to_nonradiative_capture_eV": 3.99, "emission_peak_if_radiative_eV": 1.43, "emission_width_at_300_K_eV": 0.2}}}, "DD-RSH-CAM": {"method": {"name": "DD-RSH-CAM supercell at one k-point, with the atoms relaxed from where r²SCAN left them after a search in PBEsol, and corrected for its size, with r²SCAN's changes of energy in a larger supercell of 128 atoms", "program": "Our DFT code, after the semilocal runs in VASP 6.6.1, with our own scripts for the search, the relaxations and the size correction", "known_error": "As it's run here, against 31 measured levels of 4d and 5d metals on a site (21 in Si or Ge), this method was 0.17 eV off on average, or 13% of the gap (32% at worst), and mostly too high, where guessing mid-gap is 25% off. Any that it didn't find in the gap (6) count as at its edge. That passed our mark. It gave no value for 2 more. As it's run here, 20 levels of single donors were 0.15 eV from measured ones on average, or 50% of their mean depth, and mostly too deep. The tests of the method as it's run here weren't blind: the calculation, and our rules for which values count, were refined after results on those cases had been seen, though nothing was fitted to them. With an earlier build of VASP, no larger supercell and the atoms held, a blind test missed our pass mark on 17 donors, whose depths were 0.19 eV from measured ones on average (79% of the mean depth)."}, "values": {"host_band_gap_eV": 2.31, "stable_charges": [1, 0, -1], "transition_levels": [{"charges": "+1/0", "above_valence_band_eV": 1.64, "below_conduction_band_eV": 0.67}, {"charges": "0/-1", "above_valence_band_eV": 2.14, "below_conduction_band_eV": 0.17}], "capture_of_a_carrier": {"charge_before": 0, "captures": "hole", "zero_phonon_line_eV": 1.64, "relaxation_energy_eV": 0.15, "mean_phonon_energy_meV": 27, "huang_rhys_factor": 5.4, "classical_barrier_to_nonradiative_capture_eV": 3.79, "emission_peak_if_radiative_eV": 1.49, "emission_width_at_300_K_eV": 0.21}}}}, "formation_energy_from_the_elements_in_mid_gap": {"about": "The guest comes from its element at 0 K, and any atom that it replaces returns to its own, so no compound limits their chemical potentials. The Fermi level is in the middle of HSE06's gap, and each method has its own lowest charge there. The elements have r²SCAN's structures and magnetic orders in each method, but for weak moments and moves worth under 0.05 eV, and any change that r²SCAN found in a larger supercell is added in each. Unless it's noted otherwise, the r²SCAN and rev-vdW-DF2 values are VASP's, shifted by our DFT code's difference from it on single points in r²SCAN. The HSE06 value comes from the same code and supercells as its levels, with no dispersion forces. The rev-vdW-DF2 value comes from single points in VASP on r²SCAN's structures and spins, at each charge within 0.5 eV of the lowest in r²SCAN. HSE06's and rev-vdW-DF2's formation energies haven't been checked against measurements. HSE06's value rests on elemental Hf, and a hybrid is poorly suited to a metal with partly filled d bands.", "r²SCAN": {"program": "VASP, shifted towards our DFT code", "charge": 1, "energy_eV": 0.65}, "HSE06": {"program": "our DFT code", "charge": 1, "energy_eV": 0.76, "by_charge_with_fermi_level_at_valence_band_top_eV": {"+1": -0.37, "0": 1.2, "−1": 3.29}}, "rev-vdW-DF2": {"program": "VASP, shifted towards our DFT code", "charge": 1, "energy_eV": 0.86}, "agreement": {"on_the_sign": "they agree", "spread_eV": 0.21, "spread_as_percent_of_the_mean_size": 28}}, "explaining_quantities": {"about": "These are for the first supercell, and the charges that came out stable, except those whose energy is only an estimate. Each functional relaxes from the last one's structure, and stops once it's predicted to gain under 8 meV more (16 in r²SCAN, after its first step), so distances may be a few hundredths of an Å off its own minimum, or still the last one's. One k-point can split bonds that should be equal, by as much as 6% for a soft centre in a narrow gap, and so a splitting of that size doesn't show a real distortion. A guest's move off its site may be false too. Orbitals are Kohn–Sham ones at the supercell's one k-point, which misses the band edges, and count from that functional's own valence-band top with no correction for the cell's charge, so they aren't transition levels. The nearest atoms needn't all be bonded.", "host_band_edges_on_r²SCAN's_structure_with_the_mean_potentials_aligned": {"r²SCAN": {"valence_band_top_eV": 0.0, "conduction_band_bottom_eV": 1.85}, "HSE06": {"valence_band_top_eV": -0.25, "conduction_band_bottom_eV": 2.01}}, "host_static_permittivity_in_r²SCAN_principal_values": [11.4, 11.4, 11.4], "r²SCAN": {"moments_and_shares": "within VASP's atomic spheres", "nearest_atoms_of_the_replaced_atom_Å": {"P": [2.36, 2.36, 2.36, 2.36]}, "by_charge": {"+1": {"nearest_atoms_Å": {"P": [2.48, 2.48, 2.5, 2.5]}, "largest_move_of_a_host_atom_Å": 0.18, "the_cell's_moment_μB": 0, "highest_filled_orbital": {"eV": -0.24, "percent_on_the_guest": 3}, "lowest_empty_orbital": {"eV": 1.5, "percent_on_the_guest": 67}}, "0": {"nearest_atoms_Å": {"P": [2.46, 2.47, 2.48, 2.49]}, "guest_off_its_site_Å": 0.06, "largest_move_of_a_host_atom_Å": 0.15, "percent_of_the_trapped_carrier_on_the_guest": 66}, "-1": {"nearest_atoms_Å": {"P": [2.45, 2.45, 2.48, 2.49]}, "guest_off_its_site_Å": 0.02, "largest_move_of_a_host_atom_Å": 0.15, "the_cell's_moment_μB": 2, "moment_on_the_guest_μB": 0.74, "highest_filled_orbital": {"eV": 1.69, "percent_on_the_guest": 62}, "lowest_empty_orbital": {"eV": 2.17, "percent_on_the_guest": 29}}}}, "HSE06": {"moments_and_shares": "Hirshfeld's and Voronoi's, in our DFT code", "nearest_atoms_of_the_replaced_atom_Å": {"P": [2.36, 2.36, 2.36, 2.36]}, "by_charge": {"+1": {"nearest_atoms_Å": {"P": [2.47, 2.47, 2.48, 2.49]}, "largest_move_of_a_host_atom_Å": 0.17, "the_cell's_moment_μB": 0, "highest_filled_orbital": {"eV": -0.31, "percent_on_the_guest": 2}, "lowest_empty_orbital": {"eV": 2.01, "percent_on_the_guest": 42}}, "0": {"no_atom_moved_in_this_functional": true, "nearest_atoms_Å": {"P": [2.48, 2.48, 2.5, 2.5]}, "guest_off_its_site_Å": 0.02, "largest_move_of_a_host_atom_Å": 0.13, "the_cell's_moment_μB": 1, "moment_on_the_guest_μB": 0.53, "highest_filled_orbital": {"eV": 1.45, "percent_on_the_guest": 45}, "lowest_empty_orbital": {"eV": 2.29, "percent_on_the_guest": 37}}, "-1": {"nearest_atoms_Å": {"P": [2.45, 2.45, 2.47, 2.48]}, "guest_off_its_site_Å": 0.05, "largest_move_of_a_host_atom_Å": 0.15, "the_cell's_moment_μB": 2, "moment_on_the_guest_μB": 0.9, "highest_filled_orbital": {"eV": 1.77, "percent_on_the_guest": 41}, "lowest_empty_orbital": {"eV": 2.58, "percent_on_the_guest": 15}}}}, "DD-RSH-CAM": {"moments_and_shares": "Hirshfeld's and Voronoi's, in our DFT code", "nearest_atoms_of_the_replaced_atom_Å": {"P": [2.36, 2.36, 2.36, 2.36]}, "by_charge": {"+1": {"nearest_atoms_Å": {"P": [2.46, 2.46, 2.48, 2.48]}, "largest_move_of_a_host_atom_Å": 0.17, "the_cell's_moment_μB": 0, "highest_filled_orbital": {"eV": -0.3, "percent_on_the_guest": 2}, "lowest_empty_orbital": {"eV": 2.12, "percent_on_the_guest": 41}}, "0": {"nearest_atoms_Å": {"P": [2.46, 2.46, 2.48, 2.48]}, "guest_off_its_site_Å": 0.02, "largest_move_of_a_host_atom_Å": 0.12, "the_cell's_moment_μB": 1, "moment_on_the_guest_μB": 0.5, "highest_filled_orbital": {"eV": 1.47, "percent_on_the_guest": 42}, "lowest_empty_orbital": {"eV": 2.36, "percent_on_the_guest": 36}}, "-1": {"nearest_atoms_Å": {"P": [2.45, 2.45, 2.47, 2.47]}, "guest_off_its_site_Å": 0.06, "largest_move_of_a_host_atom_Å": 0.15, "the_cell's_moment_μB": 2, "moment_on_the_guest_μB": 0.87, "highest_filled_orbital": {"eV": 1.77, "percent_on_the_guest": 40}, "lowest_empty_orbital": {"eV": 2.65, "percent_on_the_guest": 15}}}}}, "structure": {"host": {"relaxed_in": "r²SCAN", "relaxed_by": "our DFT code", "cell": {"a": 5.452}, "sites": [["Ga", "4a", 0, 0, 0], ["P", "4c", 0.25, 0.25, 0.25]], "starting_structure": "a measured one from the Crystallography Open Database"}, "defect_in_r²SCAN": {"supercell_vectors_Å": [[-8.178, 0.0, 8.178], [0.0, 8.178, 8.178], [-8.178, 8.178, 0.0]], "the_16_nearest_atoms_from_the_guest_by_charge_Å": {"+1": [["P", -1.49, -1.35, 1.45], ["P", 1.45, -1.35, -1.49], ["P", 1.39, 1.54, 1.39], ["P", -1.41, 1.51, -1.4], ["Ga", 2.76, -2.66, 0.0], ["Ga", 0.0, -2.66, 2.76], ["Ga", -2.8, -2.66, -0.04], ["Ga", -0.04, -2.66, -2.8], ["Ga", 2.73, 0.1, 2.73], ["Ga", -2.78, 0.14, 2.74], ["Ga", -2.76, 0.09, -2.77], ["Ga", 2.74, 0.14, -2.78], ["Ga", -0.05, 2.86, 2.73], ["Ga", 2.73, 2.86, -0.05], ["Ga", 0.0, 2.85, -2.76], ["Ga", -2.76, 2.86, 0.01]], "0": [["P", 1.45, -1.39, -1.42], ["P", -1.47, -1.37, 1.42], ["P", 1.39, 1.49, 1.42], ["P", -1.41, 1.48, -1.42], ["Ga", -0.01, -2.68, 2.73], ["Ga", -0.02, -2.69, -2.73], ["Ga", 2.73, 0.06, 2.74], ["Ga", 2.76, -2.71, 0.0], ["Ga", 2.74, 0.07, -2.74], ["Ga", -2.78, -2.71, 0.0], ["Ga", -2.75, 0.06, -2.74], ["Ga", -2.76, 0.07, 2.75], ["Ga", 2.72, 2.79, 0.0], ["Ga", -2.74, 2.79, 0.0], ["Ga", 0.0, 2.81, -2.75], ["Ga", -0.02, 2.81, 2.75]], "-1": [["P", 1.41, -1.45, -1.4], ["P", -1.4, -1.45, 1.41], ["P", 1.44, 1.43, 1.44], ["P", -1.44, 1.44, -1.44], ["Ga", 2.73, -0.05, -2.72], ["Ga", -2.72, -0.05, 2.73], ["Ga", -2.74, -0.01, -2.73], ["Ga", 0.0, 2.73, -2.75], ["Ga", -2.75, 2.73, 0.0], ["Ga", 2.74, -0.01, 2.74], ["Ga", 0.01, 2.73, 2.75], ["Ga", 2.75, 2.73, 0.01], ["Ga", -2.72, -2.77, 0.01], ["Ga", 0.01, -2.77, -2.72], ["Ga", 2.73, -2.77, 0.0], ["Ga", -0.01, -2.77, 2.73]]}}}, "notes": {"on all the methods": ["Charges from +1 to −3 were calculated, in a supercell of 54 atoms whose images lie 11.6 Å apart. There, at one mean-value k-point, away from Γ, VASP relaxed 34 defect structures with PBEsol, and then, with r²SCAN, the best at each charge that the defect held. A relaxation stops, often at its first step in the second functional, once it is predicted to gain under 4 meV more in the first or 8 meV in the second (16 after its first step), and that gain is counted. One that runs out of steps may have up to 50 meV left. The size correction (after Kumagai and Oba) uses a static permittivity of 11.4. Of the structures in PBEsol, 12 began from random distortions, at charges of +1, 0 and −1. Where PBEsol left other forms near the best there, the lowest few were relaxed in r²SCAN too. Last, one in PBEsol began from the best structure of a nearby charge. That stage found no clearly lower state that is counted.", "Only the nearest neighbours are listed, so longer bonds may be left out.", "Every value leaves out spin–orbit coupling, which in r²SCAN narrows the host's gap by 0.03 eV (1%). It is strong in the 5d shell of Hf, so any level or spin that involves that shell is less sure.", "The host was relaxed with its symmetry kept. On a coarser k-mesh that both codes took, VASP's gap with the supercell's PAW files differs from our DFT code's in HSE06 by +0.000 eV (+0.0%), and in DD-RSH-CAM by +0.011 eV (+0.5%).", "DD-RSH-CAM's share of exact exchange comes from the electronic permittivity in r²SCAN, and wasn't made self-consistent. Fitted to the screening in the random-phase approximation on r²SCAN's bands, its inverse range is 1.25 Å⁻¹.", "The search can still miss a lower structure. In 91 settled defects of a random sample, twelve further random starting structures at each charge that they held lowered the least energy at some Fermi level by over 0.1 eV in 11, in r²SCAN's first supercell. The median of those falls was 0.4 eV (17% of the gap), and the largest 1.9 eV. Counting unstable charges too, 27 of 424 states fell by over 0.1 eV. This record's values include no such further random structures.", "To scale any error here, 0.1 eV is 4.4% of this crystal's gap in HSE06. The tests and other runs of ours that the methods' notes cite mostly used earlier builds of the programs."], "on r²SCAN": ["Aligned by the mean electrostatic potential, HSE06's valence-band top lies 0.25 eV below r²SCAN's, and its conduction-band bottom 0.16 eV above r²SCAN's, whose gap is 1.85 eV with the supercell's settings. Unless it is said below, a deep level stays put while those edges move, so its depth changes by that edge's shift.", "With r²SCAN, VASP also relaxed the states that are stable or nearly so in a larger supercell, of 128 atoms whose images lie 15.4 Å apart, and corrected them likewise. That changed their energies by +0.03 eV at +1, −0.01 eV at 0, +0.01 eV at 0 with the electron trapped and −0.06 eV at −1. The results include those changes, while the structures and the relaxation that follows a capture are the first cell's. Any other charge takes the change of the nearest one that was repeated without a trapped carrier. Counting from the valence-band top, the first cell alone gave (+1/0) at 1.50 eV; (0/−1) unsettled at 2.15 eV.", "At the level (+1/0) the electron is localised on a single Hf (one with 4 P neighbours). Its energy is taken from the orbital that it fills, in the distorted cell with that orbital empty, since r²SCAN would spread it out, and moves with the conduction-band bottom from r²SCAN to HSE06. The level (0/−1) isn't settled, since if the localised electron comes out too deep, it comes out too near the conduction band. The crossing (+1/−1) doesn't depend on that, and lies 1.78 eV above the valence-band top.", "At a charge of +1, it has 4 P at 2.49 Å, where Ga had 4 P at 2.36 Å. At a charge of −1, with two unpaired electrons and 63% of the atoms' spin on one Hf, it has 4 P at 2.45 to 2.49 Å, where Ga had 4 P at 2.36 Å. At a charge of 0 the defect has the localised electron. 66% of its orbital is on one Hf. The Hf's 4 bonds to P, of 2.49 Å, shorten by 0.02 Å.", "At a charge of 0 the defect can capture a hole from the valence-band top, which frees 1.49 eV. The atoms then move, by 1.4 amu^½ Å in mass-weighted distance, and give 0.11 eV to phonons, so the emission peaks at 1.38 eV. Of that relaxation, 0.04 eV is the correction for the cell's size, mostly for the ions' polarisation beyond it. The motion and its forces are only those within the cell. They relax too little within the cell for the phonons' energy to be told from noise, but by a classical estimate the band is 0.18 eV wide at half its height at 300 K. As it came, that energy is 29 meV, for a Huang–Rhys factor of 3.9, which is only for information. The two states' parabolas cross 4.2 eV up, which is the classical barrier to capture without light. Any error in HSE06's gap passes into these energies. This isn't the light of a transition within Hf's own d or f shells, which wasn't calculated. With so little relaxation the barrier can't be told from noise either. In our tests of an earlier version of this method in GaN, emission peaks were 0.15 to 0.9 eV too low, or 4 to 26% of its gap.", "Where Hf has a partly filled d or f shell, its levels are less sure, since r²SCAN misplaces such a shell.", "These numbers aren't settled, and are only for information. Counted from the valence-band top, the runs put the level (0/−1) at 2.08 eV.", "With the Fermi level at the valence-band top, the formation energy is 10.58 eV at a charge of −3. By these runs that charge is never stable, and in a larger cell the defect may not keep it.", "At a charge of −2, where it isn't stable, the last carriers may be the band's own, which only so small a cell holds near the defect. The charge 0 is stable by only 0.29 eV, which is within this method's error, so it may not be stable at all.", "The chemical potentials rest on energies at 0 K in r²SCAN, by our DFT code, of the elements, the host and any competing phases, each relaxed within its symmetry and searched for lower magnetic states in small cells. Those phases were picked from lists of known and predicted crystals by earlier calculations and learned potentials' estimates, so one may have been missed. Unmeasured cells that seem to be only the host with a little of the guest weren't counted.", "The formation energy depends only on the difference between the two chemical potentials, and other pairs may give the same."], "on HSE06": ["Our DFT code then relaxed the perfect cell and seven of the defect's structures in HSE06, on the same lattice. The perfect cell's atoms hardly moved. The valence-band top is the perfect cell's highest level, moved by HSE06's step from its k-point to the true top, and the gap of 2.3 eV is HSE06's by our DFT code.", "At each structure's end our DFT code searched for a lower electronic state, with the net spin free. The atoms were held in that search, so it can miss a state that is lower only once they have moved. For the states that count it found none more than 0.03 eV lower.", "With r²SCAN, VASP also relaxed the states that are stable or nearly so in a larger supercell, of 128 atoms whose images lie 15.4 Å apart, and corrected them likewise. That changed their energies by +0.03 eV at +1, +0.01 eV at 0 and −0.06 eV at −1. HSE06 wasn't run in that cell, and its energies at those charges are given the same changes. Any other charge takes the change of the nearest one that was repeated without a trapped carrier. Where its own electron is spread and not trapped, that state takes the change of the one without it.", "As the Fermi level rises through the gap, the defect's charge goes from +1 to 0, then −1. (+1/0) lies 1.56 eV above the valence-band top and 0.70 eV below the conduction-band bottom. (0/−1) lies 2.10 eV above the valence-band top and 0.16 eV below the conduction-band bottom.", "Counting from the valence-band top, the study from r²SCAN's energies, in the same gap, has (+1/0) at 1.49 eV; (0/−1) unsettled at 2.08 eV. That study's energy at a charge of 0 isn't plain r²SCAN's, whose self-interaction tends to spread a carrier. The trapped electron's energy is taken from its orbital, as calculated in the same structure without that carrier.", "At a charge of +1, it has 4 P at 2.48 Å, where Ga had 4 P at 2.36 Å. At a charge of 0, with one unpaired electron and 53% of the atoms' spin on one Hf, it has 4 P at 2.49 Å, where Ga had 4 P at 2.36 Å. At a charge of −1, with two unpaired electrons and 45% of the atoms' spin on one Hf, it has 4 P at 2.46 Å, where Ga had 4 P at 2.36 Å.", "The defect's own relaxation in HSE06 gained 0.00 eV at +1, 0.00 eV at 0, 0.00 eV at −1, 0.00 eV at −2 and 0.01 eV at −3. With self-interaction taken out, the study in r²SCAN traps an electron 0.77 eV from the conduction-band bottom, at a charge of 0. Methods can differ by half an eV or more on such a carrier, even on one structure.", "At a charge of 0 the defect can capture a hole from the valence-band top, which frees 1.56 eV. The atoms then move, by 1.9 amu^½ Å in mass-weighted distance, and give 0.13 eV to phonons, so the emission peaks at 1.43 eV. Of that relaxation, 0.04 eV is the correction for the cell's size, mostly for the ions' polarisation beyond it. The motion and its forces are only those within the cell. By the forces that set off that motion, the phonons' mean energy is 28 meV, and so the Huang–Rhys factor is 4.6. That makes the band 0.14 eV wide at half its height in the cold, and 0.20 eV at 300 K. The two states' parabolas cross 4.0 eV up, which is the classical barrier to capture without light. Any error in HSE06's gap passes into these energies. Stiff modes rule the phonons' mean energy, so the Huang–Rhys factor is a lower bound. This isn't the light of a transition within Hf's own d or f shells, which wasn't calculated. This hybrid's light, as it's calculated here, wasn't checked against measurement.", "Where Hf has a partly filled d or f shell, its levels are less sure, since its starting structures and spins come from semilocal functionals, and a hybrid too can misplace such a shell."], "on DD-RSH-CAM": ["Our DFT code then relaxed the perfect cell and seven of the defect's structures in DD-RSH-CAM, on the same lattice. The perfect cell's atoms hardly moved. The valence-band top is the perfect cell's highest level, moved by DD-RSH-CAM's step from its k-point to the true top, and the gap of 2.3 eV is DD-RSH-CAM's by our DFT code. DD-RSH-CAM's share of exact exchange falls from 100% at short range to 11% at long range, which is the inverse of the crystal's electronic permittivity, and is half way between at 0.4 Å.", "At each structure's end our DFT code searched for a lower electronic state, with the net spin free. The atoms were held in that search, so it can miss a state that is lower only once they have moved. For the states that count it found none more than 0.03 eV lower.", "With r²SCAN, VASP also relaxed the states that are stable or nearly so in a larger supercell, of 128 atoms whose images lie 15.4 Å apart, and corrected them likewise. That changed their energies by +0.03 eV at +1, +0.01 eV at 0 and −0.06 eV at −1. DD-RSH-CAM wasn't run in that cell, and its energies at those charges are given the same changes. Any other charge takes the change of the nearest one that was repeated without a trapped carrier. Where its own electron is spread and not trapped, that state takes the change of the one without it.", "As the Fermi level rises through the gap, the defect's charge goes from +1 to 0, then −1. (+1/0) lies 1.64 eV above the valence-band top and 0.67 eV below the conduction-band bottom. (0/−1) lies 2.14 eV above the valence-band top and 0.17 eV below the conduction-band bottom.", "Counting from the valence-band top, the study from r²SCAN's energies, in HSE06's gap of 2.3 eV, has (+1/0) at 1.49 eV; (0/−1) unsettled at 2.08 eV. That puts (+1/0) 0.77 eV below HSE06's conduction-band bottom. That study's energy at a charge of 0 isn't plain r²SCAN's, whose self-interaction tends to spread a carrier. The trapped electron's energy is taken from its orbital, as calculated in the same structure without that carrier.", "At a charge of +1, it has 4 P at 2.47 Å, where Ga had 4 P at 2.36 Å. At a charge of 0, with one unpaired electron and 50% of the atoms' spin on one Hf, it has 4 P at 2.47 Å, where Ga had 4 P at 2.36 Å. At a charge of −1, with two unpaired electrons and 43% of the atoms' spin on one Hf, it has 4 P at 2.46 Å, where Ga had 4 P at 2.36 Å.", "The defect's own relaxation in DD-RSH-CAM gained 0.01 eV at +1, 0.00 eV at 0, 0.01 eV at −1, 0.01 eV at −2 and 0.02 eV at −3. With self-interaction taken out, the study in r²SCAN traps an electron 0.77 eV from the conduction-band bottom, at a charge of 0. Methods can differ by half an eV or more on such a carrier, even on one structure.", "At a charge of 0 the defect can capture a hole from the valence-band top, which frees 1.64 eV. The atoms then move, by 2.0 amu^½ Å in mass-weighted distance, and give 0.15 eV to phonons, so the emission peaks at 1.49 eV. Of that relaxation, 0.04 eV is the correction for the cell's size, mostly for the ions' polarisation beyond it. The motion and its forces are only those within the cell. By the forces that set off that motion, the phonons' mean energy is 27 meV, and so the Huang–Rhys factor is 5.4. That makes the band 0.15 eV wide at half its height in the cold, and 0.21 eV at 300 K. The two states' parabolas cross 3.8 eV up, which is the classical barrier to capture without light. Any error in DD-RSH-CAM's gap passes into these energies. Stiff modes rule the phonons' mean energy, so the Huang–Rhys factor is a lower bound. This isn't the light of a transition within Hf's own d or f shells, which wasn't calculated. This hybrid's light, as it's calculated here, wasn't checked against measurement.", "Where Hf has a partly filled d or f shell, its levels are less sure, since its starting structures and spins come from semilocal functionals, and a hybrid too can misplace such a shell."]}, "run_times": ["HSE06 single point, with a search for lower states, in our DFT code, 2 runs (54 atoms): 87 to 110 s each on 8 vCPUs (AMD EPYC, Intel Xeon).", "HSE06 relaxation, with a search for lower states, in our DFT code, 8 runs (54 atoms): 44 to 1,822 s each on 8 vCPUs (AMD EPYC, Intel Xeon).", "HSE06 band edges of the host in our DFT code (2 atoms): 6 s on 16 vCPUs (AMD EPYC).", "DD-RSH-CAM single point, with a search for lower states, in our DFT code, 2 runs (54 atoms): 111 to 125 s each on 8 vCPUs (AMD EPYC).", "DD-RSH-CAM relaxation, with a search for lower states, in our DFT code, 9 runs (54 atoms): 57 to 1,168 s each on 8 vCPUs (AMD EPYC, Intel Xeon).", "DD-RSH-CAM band edges of the host in our DFT code (2 atoms): 6 s on 16 vCPUs (AMD EPYC).", "HSE06 single point of a reference in our DFT code, 2 runs (2 to 4 atoms): 21 to 23 s each on 8 vCPUs (AMD EPYC).", "r²SCAN single point, with a search for lower states, in our DFT code, 4 runs (54 atoms): 28 to 160 s each on 8 vCPUs (AMD EPYC, Intel Xeon).", "r²SCAN single point of a reference in our DFT code, 2 runs (2 to 4 atoms): 5 to 6 s each on 8 vCPUs (AMD EPYC)."]}